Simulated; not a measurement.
{"defect": "a vacancy of O", "passivant": "NH", "place": "0.1 Å into the amorphous SiO₂ from interface 1, the upper (001) face of Si₀.₇₅Ge₀.₂₅ under SiO₂", "stack": "HfO₂/SiO₂ on Si₀.₇₅Ge₀.₂₅(001)", "series": ["the passivants of one O vacancy (at O99, a vacancy of O) in a stack of HfO₂/SiO₂ on Si₀.₇₅Ge₀.₂₅(001), by the passivant", "NH, at the vacancy that O99 leaves in a stack of HfO₂/SiO₂ on Si(001), and in stacks of the same bonding, by the channel's share of Ge"], "model": "The clean cell has 289 atoms and is 10.9 × 10.9 Å in the plane. It repeats 16 Å of Si₀.₇₅Ge₀.₂₅, 6 Å of amorphous SiO₂, 10 Å of amorphous HfO₂ and 6 Å of amorphous SiO₂, with no vacuum. The cell is a periodic stack of 16 Å of Si₀.₇₅Ge₀.₂₅(001), at Si's r²SCAN lattice in the plane, and 10 Å of amorphous HfO₂, of about 9.5 g/cm³, with 6 Å of amorphous SiO₂ between them on each side. The alloy is ordered, and its outermost plane on each face is all Si. The channel's two faces have 24 Si–O and 4 Si–H bonds, and 2 Si–Si between their own atoms. The film has just enough oxygen to close every shell. The learned potentials NEP89 and PET-MAD melted the film and cooled it over about 160 ps, with restraints that kept the faces' chosen bonds, the layers and a small dipole, and kept it from crystallising. It was chosen from several such quenches for a clean gap and a weak field in the channel, in r²SCAN, as HfO₂/SiO₂ on Si(001), whose elements were then changed. r²SCAN made and undid 12 defects in it, to let it settle, and relaxed its atoms and its period. A real interface has many local structures, and this is only one model.", "method": "Plane-wave PAW DFT in our DFT code, with waves that fade out about a cutoff of 510 eV and end at 561, the one k-point (¼, ¼, ¼) and 0.01 eV of Gaussian smearing. The meta-GGA r²SCAN and the screened hybrid HSE06 each relaxed all the atoms, at a fixed lattice. The learned potential PET-MAD, which knows no charge, relaxed 48 starts of the bare defect and 84 with the passivant, and proposed their forms. Rough neutral single points, and then the relaxed states' orbitals, suggested which charges could be stable with the Fermi level between about -1.6 and 2.5 eV on HSE06's scale below. No charge past ±4 was tried, nor past ±2 in a cell that differs from the clean one only by an O atom or an added H. r²SCAN relaxed the likeliest forms, and any that were built by rule, with the charge +2, 0, −1 or −2 when bare and 0, −1 or −2 with the passivant. In each charge that the bare defect or the passivated one held, it also relaxed any new form among the lowest two that another learned potential found from those forms and 32 or more distortions. For the bare and the passivated defect that search had two rounds, whose starts and forms are counted together, repeats included. The second had more and other distortions, and handed up to twice as many forms to r²SCAN. HSE06 relaxed the lowest of them, and further starts. Each charge's lowest state was then solved again with a free spin and a search for lower electronic states. A charge counts only if it stays at the defect, and its periodic images are removed by this study's own solution of Komsa and Pasquarello's model for layered dielectrics. The single points are only of the charges that HSE06 holds. So small a cell can't show a shallow level. A layer's band edges are calculated apart, in the same functional on a k-mesh, and lined up by the potential at its inner atoms. They are the bulk material's, and lack a thin layer's confinement, though a monolayer's are those of the lone sheet. A crystal's have r²SCAN's shift from spin–orbit coupling, which nothing else has, and a glass's lie in the tails of its bands. No energy has vibrations or temperature.", "known_errors": "Against 10 measured activation energies of H₂'s reaction with dangling bonds and of the H's loss, with zero-point terms, HSE06 was 0.35 eV off on average (16% of their size). That missed our marks, but beat predicting no change between like cases. The others' mean misses were: HISS 0.36 eV (17%), r²SCAN 0.39 eV (18%). At the Si and Ge of a channel, its barriers counted from H₂ in the gas were on average 0.33 eV too low (21%), and its energies to free an H atom 0.48 eV too high (18%). Some of the measured barriers count from H₂ dissolved in the oxide, which could move that first error by 0.1 eV (6%) either way. Those are all in Si, SiGe, SiC or SiO₂, and no other material's, passivant's or step's energy was checked. r²SCAN's anharmonic X–H stretches were on average 2.6% from 12 measured ones, some of them on free surfaces. That failed our check, as it did no better between like cases than predicting no change. Against 10 measured levels of dangling bonds at Si and SiC under SiO₂, HSE06 was 0.58 eV off on average (28% of the gap). That failed our check, as it did no better between like cases than predicting no change. On Si its +1/0 levels were on average 0.31 eV too low (28%), and its 0/−1 levels 0.13 eV too high (12%). On SiC those of a C adatom over a second-layer C, which may not be the measured centre, were 2.01 eV too high (62%). Against 46 measured levels of main-group defects in bulk crystals, placed in the middle of such stacks' channels, HSE06 gave a value for 43, and was 0.13 eV off on average (7% of the gap). That missed our marks, but beat predicting no change between like cases. Against 24 measured levels of transition metals placed likewise, HSE06 was 0.18 eV off on average (13% of the gap). That passed our check. Against 9 measured levels in insulators, which are less surely assigned, HSE06 gave a value for 7, and was 0.54 eV off on average (8% of the insulator's calculated gap), mostly too low. That missed our marks, but beat predicting no change between like cases. Against 36 measured valence offsets at insulators, HSE06 was 0.73 eV off on average (36% of their size), mostly too low. That missed our marks, but beat predicting no change between like cases. HSE06's isotropic hyperfine couplings were a median of 22% from 9 measured ones. That missed our marks, but beat predicting no change between like cases. This stack's HSE06 barrier for holes from amorphous HfO₂ into amorphous SiO₂, as a mean over its interfaces, is 0.54 eV (53%) under the median of 2 laboratories' measurements. A 4×4 k-mesh moved r²SCAN's formation energies of seven defects by up to 0.03 eV (about 1%) in a stack on Si that is 12 Å wide, and a Si vacancy's by 0.18 eV (about 5%) in one of 11 Å. The search for forms had one round unless the method says two, and it can miss a lower one, above all in a glass. After one round, a harder search put some charge over 0.1 eV lower in r²SCAN in 18 of 70 random defects, by 0.55 eV on average (19% of those formation energies) and up to 1.3. After two, a third round did so in 8 of 50 others, by 0.47 eV on average (23% of those formation energies) and up to 1.0. A state with fewer than two unpaired electrons had our DFT code's light search for lower electronic states, and its standard one lowered none of 180 such states. In 139 defects, VASP's r²SCAN levels on the same structures differed by 0.02 eV on average (0.8% of the first layer's HSE06 gap). In 73 cases drawn at random, a wider search from another seed found a passivated form over 0.1 eV lower in r²SCAN for 21, by up to 3.44 eV (74% of its binding energy). In 69 cases, VASP's r²SCAN binding energy on the same structures differed by 0.03 eV on average (0.5%).", "notes": ["Bare: The defect may have further levels in its own layer's wider gap, since a charge whose orbital lies in the bands of Si₀.₇₅Ge₀.₂₅ can't be kept on it here.", "Bare: At a level outside the gap of Si₀.₇₅Ge₀.₂₅, one of the two charges would in time give its carrier to those bands. It stays at the defect here, since this thin cell's gap is wider or its own atoms hold it.", "With the passivant: Other charges were tried only in r²SCAN, which gave none that HSE06 took up. This cell can't show a shallow level.", "With the passivant: The defect may have further levels in its own layer's wider gap, since a charge whose orbital lies in the bands of Si₀.₇₅Ge₀.₂₅ can't be kept on it here."], "conventions": "Edges, levels and orbitals count from each functional's own valence edge of Si₀.₇₅Ge₀.₂₅, where that layer comes nearest to the bare defect. A built-in field makes that edge vary with depth, which moves any energy that changes the charge. A binding energy is what it takes to remove the passivant, and a reaction energy is negative where passivation gives energy off. An energy at an edge or at mid-gap has the Fermi level there in Si₀.₇₅Ge₀.₂₅, and each defect in its lowest held charge. Atoms keep their numbers in the clean stack, added ones follow those, and z runs across the layers. Each near atom is at its periodic image nearest the defect, so a bond may cross the cell's edge. An IAO charge is an atom's charge in our DFT code's intrinsic atomic orbitals.", "band_edges_eV": {"HSE06": {"Si₀.₇₅Ge₀.₂₅": {"valence": 0.0, "conduction": 0.91}, "amorphous SiO₂": {"valence": -4.21, "conduction": 3.26}, "amorphous HfO₂": {"valence": -3.45, "conduction": 2.1}}, "HISS": {"Si₀.₇₅Ge₀.₂₅": {"valence": 0.0, "conduction": 1.17}, "amorphous SiO₂": {"valence": -4.72, "conduction": 3.82}, "amorphous HfO₂": {"valence": -3.9, "conduction": 2.45}}, "TASK": {"Si₀.₇₅Ge₀.₂₅": {"valence": 0.0, "conduction": 0.84}, "amorphous SiO₂": {"valence": -3.98, "conduction": 4.51}, "amorphous HfO₂": {"valence": -3.18, "conduction": 2.13}}, "r²SCAN": {"Si₀.₇₅Ge₀.₂₅": {"valence": 0.0, "conduction": 0.57}, "amorphous SiO₂": {"valence": -3.6, "conduction": 2.76}, "amorphous HfO₂": {"valence": -2.92, "conduction": 1.53}}, "G₀W₀ from HSE06, in the bulk crystal, on HSE06's scale, with no like correction to the defect's levels": {"known_error": "G₀W₀'s edges aren't shown to be better than the hybrids'. It has no vertex terms or vibrations, its gap of Si is 1.41 eV, or 26% over the 1.12 measured at room temperature, and a start from r²SCAN made seven crystals' gaps 6 to 15% narrower.", "Si₀.₇₅Ge₀.₂₅": {"valence": -0.55, "conduction": 0.63}}}, "binding_energy_eV": {"against a free NH radical": {"with both in charge 0": {"HSE06": 5.3, "HISS": 5.42, "r²SCAN": 5.43}, "at the valence edge": {"HSE06": 5.3, "HISS": 5.42, "r²SCAN": 5.43}, "at mid-gap": {"HSE06": 5.3, "HISS": 5.42, "r²SCAN": 5.43}, "at the conduction edge": {"HSE06": 5.3, "HISS": 5.42, "r²SCAN": 5.43}}}, "reaction_energy_at_mid-gap_eV": {"exchanging atoms with N₂ molecules and H₂ molecules": {"HSE06": -1.83, "HISS": -2.12, "r²SCAN": -1.97}, "from NH₃, giving off H₂": {"HSE06": -0.72, "HISS": -0.89, "r²SCAN": -0.98}}, "effect on the gap of Si₀.₇₅Ge₀.₂₅": {"bare, it is neutral across the gap; with the passivant, it is neutral across the gap": ["HSE06", "HISS", "r²SCAN"]}, "lowest_held_charges_as_the_Fermi_level_rises_through_that_gap": {"bare": {"HSE06": ["0"], "HISS": ["0"], "TASK": ["0"], "r²SCAN": ["0"]}, "passivated": {"HSE06": ["0"], "HISS": ["0"], "r²SCAN": ["0"]}}, "charge_transition_levels_eV": {"bare": {"0/−1, which are never the lowest together in HSE06": {"HSE06": 2.83, "HISS": 3.16, "TASK": 3.09, "r²SCAN": 2.49}, "0/−2": {"HSE06": 2.02, "HISS": 2.37, "TASK": 2.11, "r²SCAN": 1.74}, "−1/−2, which are never the lowest together in HSE06": {"HSE06": 1.21, "HISS": 1.58, "TASK": 1.12, "r²SCAN": 1.0}}, "passivated": "No deep level was found."}, "agreement_of_the_functionals": {"spread_of_the_binding_energy_at_mid-gap": "0.13 eV, or 2% of HSE06's binding energy", "all_give_the_reaction_with_the_elements_one_sign": true, "all_give_one_effect_on_the_gap": true}, "bare_at_mid-gap_in_HSE06": [{"charge": "0", "net_spin_moment_mu_B": 0, "atoms": [{"atom": "Si96", "bonds_angstrom": {"O107": 1.674, "Si88": 2.378, "Ge87": 2.461, "Si95": 2.496}, "bond_angles_degrees": [98.4, 101.8, 106.6, 111.4, 114.9, 121.8], "iao_charge": 0.57, "iao_charge_in_the_clean_stack": 1.1}, {"atom": "Si95", "bonds_angstrom": {"O106": 1.65, "Si84": 2.376, "Si85": 2.404, "Si96": 2.496}, "bond_angles_degrees": [103.3, 104.0, 108.4, 110.6, 112.2, 118.3], "iao_charge": 0.56, "iao_charge_in_the_clean_stack": 1.07}], "distances_across_the_defect_angstrom": {"Si96–Si95": 2.5}, "new_bonds_angstrom": {"Si95–Si96": 2.5}, "largest_move_of_a_host_atom_angstrom": {"within 5 Å": 0.4, "beyond": 0.12}, "included_correction_for_periodic_images_eV": 0.0}], "passivated_in_HSE06": [{"charge": "0", "net_spin_moment_mu_B": 0, "atoms": [{"atom": "N290", "bonds_angstrom": {"H291": 1.015, "Si96": 1.716, "Si95": 1.722}, "bond_angles_degrees": [108.5, 108.7, 141.7], "iao_charge": -1.03}, {"atom": "H291", "bonds_angstrom": {"N290": 1.015}, "iao_charge": 0.32}], "new_bonds_angstrom": {"Si95–N290": 1.72, "Si96–N290": 1.72, "N290–H291": 1.01}, "largest_move_of_a_host_atom_angstrom": {"within 5 Å": 0.12, "beyond": 0.05}, "included_correction_for_periodic_images_eV": 0.0, "near_atoms_angstrom": {"N290": [0.1, -0.07, -0.49], "H291": [-0.1, 0.07, 0.49], "Si96": [1.35, 1.0, -0.96], "Si95": [-1.11, -1.11, -1.15], "O106": [-1.88, -1.54, 0.24], "O107": [2.05, 1.31, 0.51], "O169": [-1.01, -1.29, 2.8], "Si160": [-1.67, -2.25, 1.66], "Si175": [2.9, 0.68, 1.74], "Ge87": [0.13, 2.68, -2.27], "O129": [3.1, -0.91, 1.54], "Si84": [-2.69, 0.05, -2.43], "Si85": [0.04, -2.73, -2.47], "O220": [-0.52, -3.36, 1.48], "Si88": [2.79, 0.0, -2.54], "O242": [2.11, 0.93, 3.17], "O97": [2.88, -2.75, -0.84], "Ge79": [-1.24, 1.34, -3.86], "Ge80": [1.39, -1.36, -3.94]}}], "hydrogen's_vibrations_in_r²SCAN": {"charge": "0", "stretches_with_only_that_bond's_atoms_moving_per_cm": [{"bond": "N290–H291", "length_angstrom": 1.017, "with_H": {"harmonic": 3490, "anharmonic_fundamental": 3345}, "with_D": {"harmonic": 2550, "anharmonic_fundamental": 2472}}]}, "higher_forms_with_the_passivant": {"charge 0": {"r²SCAN": [{"eV_higher": 0.85, "net_spin_moment_mu_B": 0, "new_bonds_angstrom": {"Si85–N290": 1.81, "Si95–N290": 1.73, "Si95–H291": 1.5, "Si96–N290": 1.8}, "broken_bonds_angstrom": {"Si85–Si95": 3.1}}, {"eV_higher": 1.01, "net_spin_moment_mu_B": 0, "new_bonds_angstrom": {"Si88–N290": 1.83, "Si95–N290": 1.79, "Si96–N290": 1.73, "Si96–H291": 1.49}, "broken_bonds_angstrom": {"Si88–Si96": 3.01}}]}}, "charges_tried_and_not_held_with_the_passivant": {"r²SCAN": {"−1": "an electron lay in the stack's own empty states, wholly or in part", "−2": "an electron lay in the stack's own empty states, wholly or in part"}}, "run_times": ["r²SCAN relaxation in our DFT code, 21 runs (288 to 290 atoms): 195 to 1,488 s each on 16 vCPUs (AMD EPYC, Intel Xeon).", "search of the defect's forms with the learned potential PET-MAD, 4 runs (288 to 290 atoms): 460 to 722 s each on 16 vCPUs (AMD EPYC, Intel Xeon).", "r²SCAN single point with a search for lower states in our DFT code, 5 runs (288 to 290 atoms): 234 to 1,680 s each on 32 vCPUs (AMD EPYC, Intel Xeon).", "r²SCAN rough single points on the proposed forms in our DFT code, 9 runs (288 to 290 atoms): 86 to 571 s each on 16 vCPUs (AMD EPYC, Intel Xeon).", "r²SCAN relaxation in our DFT code, 3 runs (288 to 290 atoms): 354 to 925 s each on 32 vCPUs (AMD EPYC, Intel Xeon).", "relaxations with a learned potential, and not DFT, 6 runs (288 to 290 atoms): 6 to 12 s each on one shared H100.", "HSE06 relaxation in our DFT code (289 atoms): 642 s on 32 vCPUs (AMD EPYC).", "HSE06 single point with a search for lower states in our DFT code, 4 runs (288 to 289 atoms): 66 to 87 s each on one H200.", "HSE06 relaxation in our DFT code, 3 runs (288 atoms): 23 to 48 s each on one H200.", "HISS single point with a search for lower states in our DFT code, 3 runs (288 atoms): 81 to 100 s each on one H200.", "HISS single point with a search for lower states in our DFT code, 2 runs (289 to 290 atoms): 99 to 105 s each on one H100.", "TASK single point with a search for lower states in our DFT code, 4 runs (288 to 289 atoms): 222 to 678 s each on 32 vCPUs (AMD EPYC, Intel Xeon).", "HSE06 relaxation in our DFT code (290 atoms): 22 s on one H100.", "HSE06 single point with a search for lower states in our DFT code (290 atoms): 94 s on one H100.", "r²SCAN displacements of hydrogen in our DFT code (290 atoms): 677 s on 16 vCPUs (AMD EPYC)."]}